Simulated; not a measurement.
{"formula": "YAlGe", "space_group": "P-6m2", "property": "plasma frequency and Fermi velocity", "method": {"name": "r²SCAN", "program": "The DFT code and BoltzTraP2 26.3.1", "known_error": "In our tests on 28 metals, its plasma frequencies missed the measured ones by 13% in the median and were mostly too high, most of all in the magnets Fe and FeSn, at 1.7 and 2.6 times the measured."}, "notes": ["BoltzTraP2 interpolated the bands from 1632 irreducible k-points. The sums over the Fermi surface are at 300 K, without spin–orbit coupling. The plasma frequency is Drude's, unscreened. All electrons are taken to have one mean free path λ, which isn't calculated. Correlations that make electrons heavier are left out."], "values": {"plasma_frequency_eV": 2.31, "rms_fermi_velocity_1e5_m_per_s": 5.2, "resistivity_times_mean_free_path_1e-16_ohm_m2": 50.8}, "structure": {"cell": {"a": 4.208, "c": 4.047}, "sites": [["Y", "1a", 0, 0, 0], ["Al", "1d", "1/3", "2/3", 0.5], ["Ge", "1f", "2/3", "1/3", 0.5]], "relaxed_in": "r²SCAN", "starting_structure": "a calculated one from the Alexandria database"}, "ground_state": {"method": "r²SCAN", "program": "dft", "energy_above_hull_meV_per_atom": 45, "magnetic_order": "none"}, "notes_on_the_results": {"notes": ["On their own k-mesh, these sums have 0.16 states per eV and atom at the Fermi level.", "The resistivity times λ is 51.2 × 10⁻¹⁶ Ω m² in the ab plane and 50.1 along c, with a harmonic mean of 50.8.", "The remaining notes are on the crystal's structure and ground state.", "The crystal lies 45 meV per atom above another structure of this formula, a measured one (COD 9007848) in space group Cmcm."]}, "run_times": {"this_property": ["r²SCAN single point with band energies, 6 runs (3 atoms, 10×10×10 k-mesh): from 5 s (bands at 112 k-points) to 17 s (bands at 624 k-points) on 4 vCPUs, summing to 60 s.", "r²SCAN single point with band energies (3 atoms, 10×10×10 k-mesh, bands at 1,632 k-points): 9 s on 16 vCPUs (Intel Xeon).", "BoltzTraP2, band interpolation and Boltzmann transport, 4 runs (3 atoms, 3 bands): from 7 s (112 irreducible k-points) to 23 s (1,632 irreducible k-points) on 4 vCPUs (Intel Xeon), summing to 46 s.", "Together these used 9.5 vCPU-minutes."]}}